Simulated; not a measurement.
{"step": "SiF3CH3* → SiF2CH3* + F*", "face": "Mo₃Si(110)", "about": "Part of a network of reactions for the thermal atomic layer deposition of Mo3Si on itself. The slab was cut from the crystal at rev-vdW-DF2's lattice (a = 4.891 Å), and is 6.7 Å thick, with its lowest 44% of atoms held and Si outermost. In rev-vdW-DF2 it had the lowest surface energy of 15 endings of 5 low-index faces that aren't polar, each in its smallest cell, at chemical potentials midway between those of the film's equilibria with its two neighbouring solids. In rev-vdW-DF2's tests of this slab with Cl, CO and an adatom, a finer k-mesh than the energies' moved an energy of adsorption by up to 0.008 eV (0.5%), a wider cell (where the site was the same) by 0.005 eV (0.3%), and more held layers by 0.05 eV (3.1%), where the percentages are of those energies' mean size.", "method": "Plane-wave PAW DFT in our DFT code. rev-vdW-DF2 made the structures and vibrations, from starts that learned potentials proposed, and r²SCAN+rVV10, optB88-vdW and RPBE are single points on those structures. optB88-vdW is close kin to rev-vdW-DF2, so their agreement shows little, and RPBE has no dispersion, so it binds large fragments too weakly. A star marks what is adsorbed. Each fragment is alone in its cell on a clean face, where a film that grows is crowded and rough. Energies are electronic, with no zero-point energy unless they say so. The slab is Mo48Si24, with its lowest 32 atoms held, in a cell of 1.35 nm² by 25 Å, with a dipole correction. Its k-mesh is 2×2 shifted for structures and 3×3 shifted for energies, which are extrapolated from a Gaussian smearing of 0.2 eV. Each energy had a search for lower electronic states. rev-vdW-DF2's also tested for a magnet, and the other methods have spin only where it found one. Wavenumbers are with the slab held still, so by the reduced mass the stretch of a bond to one of its atoms is too low, by up to about half where that atom is much the lighter. Reactants and products are each at their lowest found, and apart, from runs that aren't among those timed here. For a metal complex that any cycle doses, a whole silane, H2, O2, O3 and N2O, that is only among the forms in which it lands from the gas. Free molecules and solids were relaxed in rev-vdW-DF2 too, in cells and meshes of their own, and each method has one cutoff for them and the slab. Atoms count as bonded within 1.22 times the sum of their covalent radii plus 0.1 Å, and hollows of different stacking aren't told apart.", "search": "The learned potential PET-MAD began 18 scans and 40 guesses with the bonds half made, and refined the lowest, which it also tried at 24 other places. Another learned potential climbed from 32 copies of the lowest tops. DFT tried 5 of the lowest paths, and a lower one may exist. Moves between sites and conformers are taken to be faster than the step. One calculator jumped between all these structures, which is the likely cause of any warning on its trajectory's energy.", "known_errors": ["Against 15 barriers of small molecules on Ru, Rh, Ir and NiAl, derived from measurements (three are those of functionals that match molecular beams, one of them RPBE), the mean absolute error was 0.41 eV (46% of the mean size) in rev-vdW-DF2, 0.50 (55%) in r²SCAN+rVV10, 0.35 (39%) in optB88-vdW and 0.16 (18%) in RPBE. On average rev-vdW-DF2 put the 7 from the gas 0.56 eV (77%) too low, the 5 splittings on the surface 0.29 eV (31%) too low and the 3 recombinations 0.28 eV (22%) too high. In rev-vdW-DF2, 29 differences between them of over 0.2 eV (0.87 on average) were 58% off, and 86% had the right sign. So rev-vdW-DF2 missed our pass mark (0.2 eV and 25%, with differences under 50% off and 85% right in sign). RPBE met it. Trends between faces are barely tested. No measured case had a halogen, a precursor or a large ligand, or was on Mo or a silicide.", "A random 162 steps were searched again on PET-MAD alone, about three times as hard and from another seed. In rev-vdW-DF2 its top was over 0.1 eV lower (about 14% of a typical barrier) in 24, and that much higher in 11. Only 10 of the lower ones were converged saddles that lead to the products, and those were at most 0.5 eV lower.", "As a test of the program alone, VASP made r²SCAN+rVV10 single points on the same structures for 1099 steps of smaller fragments without spin. Its barriers differed from our DFT code's by a mean 0.004 eV (0.6% of their mean size), and by at most 0.03."], "outcome": "The top is a saddle that was converged on DFT's forces, with a negative curvature along its mode. DFT relaxations from its two sides gave the structures before and after it. Those could stop at 0.05 eV/Å, so either may be a shelf and no true minimum.", "top_above_the_reactants_eV": {"rev-vdW-DF2": 0.91, "r²SCAN+rVV10": 0.96, "optB88-vdW": 0.93, "RPBE": 1.12, "range": "0.21 eV, 21% of their mean size (0.05 eV without RPBE)"}, "top_above_the_free_molecule_eV": {"rev-vdW-DF2": 0.59, "r²SCAN+rVV10": 0.58, "optB88-vdW": 0.52, "RPBE": 1.28, "range": "0.76 eV, 102% of their mean size (0.07 eV without RPBE)", "signs": "agree"}, "reaction_energy_eV": {"rev-vdW-DF2": -0.05, "r²SCAN+rVV10": 0.1, "optB88-vdW": -0.04, "RPBE": 0.09, "range": "0.15 eV, of values near zero (0.15 eV without RPBE)", "signs": "differ"}, "rates": {"about": "By transition-state theory, at kT/h over the highest in free energy of the top and the two sides, with no tunnelling, diffusion or count of equivalent paths. Where two fragments meet, a constant is per site, and is to be multiplied by both coverages. The adsorbate's atoms vibrate harmonically on a rigid slab, with imaginary modes and those under 50 cm⁻¹ raised to that, which understates the entropy of what is loosely bound.", "°C": [200, 300, 400], "forward": {"rev-vdW-DF2_zero_point_change_to_the_top_eV": -0.03, "rev-vdW-DF2_prefactor_over_the_top_at_300_°C_per_s": "6.2e+11", "log10_rate_constant_per_s": {"rev-vdW-DF2": [2.4, 4.1, 5.2], "r²SCAN+rVV10": [1.8, 3.6, 4.8], "optB88-vdW": [2.2, 3.9, 5.1], "RPBE": [0.2, 2.2, 3.7], "range": [2.2, 1.9, 1.5], "range_without_RPBE": [0.6, 0.5, 0.4]}}, "backward": {"rev-vdW-DF2_zero_point_change_to_the_top_eV": 0.01, "rev-vdW-DF2_prefactor_over_the_top_at_300_°C_per_s": "2.2e+12", "log10_rate_constant_per_s": {"rev-vdW-DF2": [2.1, 3.8, 5.1], "r²SCAN+rVV10": [3.1, 4.7, 5.8], "optB88-vdW": [2.0, 3.8, 5.0], "RPBE": [1.3, 3.3, 4.6], "range": [1.8, 1.4, 1.2], "range_without_RPBE": [1.1, 0.9, 0.8]}}, "from_the_gas": {"about": "Of an ideal gas that is trapped at every collision, and then either leaves or takes this step, on 15 sites a nm².", "collisions_per_site_and_s_at_10_Pa": [8100.0, 7300.0, 6800.0], "log10_chance_per_collision": {"rev-vdW-DF2": [-10.3, -9.0, -8.1], "r²SCAN+rVV10": [-10.1, -8.9, -8.0], "optB88-vdW": [-9.5, -8.4, -7.5], "RPBE": [-17.5, -15.0, -13.2], "range": [8.0, 6.6, 5.7], "range_without_RPBE": [0.8, 0.6, 0.6]}}}, "in_rev-vdW-DF2": {"apart": {"SiF3CH3*": "no bond to the slab", "SiF2CH3*": "Si to 1 Mo", "F*": "F to 1 Si"}, "along_the_path": {"before": {"eV_against_the_top_on_the_structures_mesh": -0.88, "parting_Si5–F6_Å": 1.6, "bonded": "no bond to the slab"}, "top": {"eV_against_the_top_on_the_structures_mesh": 0.0, "parting_Si5–F6_Å": 1.76, "bonded": "Si to 1 Si; F to 1 Mo"}, "after": {"eV_against_the_top_on_the_structures_mesh": -0.29, "parting_Si5–F6_Å": 2.97, "bonded": "Si to 1 Si; F to 1 Mo"}}, "at_the_top": {"bonds_to_the_slab_Å": {"Si5–Si(s)": [2.67], "F6–Mo(s)": [2.25]}, "own_bonds_Å": {"C1–H2": 1.1, "C1–H3": 1.1, "C1–H4": 1.1, "C1–Si5": 1.85, "Si5–F6": 1.76, "Si5–F7": 1.61, "Si5–F8": 1.65}, "bader_charge_e": -0.32, "bader_charges_e": {"C1": -0.72, "H2": 0.02, "H3": 0.04, "H4": 0.03, "Si5": 2.88, "F6": -0.85, "F7": -0.84, "F8": -0.86}, "work_function_eV": {"clean": 4.7, "with_it": 5.07}, "d_band_centre_of_the_bonded_atoms_when_clean_eV": -0.28, "largest_move_of_a_slab_atom_Å": 0.08, "wavenumbers_cm-1": "91i 11 34 67 85 94 129 188 255 292 328 395 483 672 732 767 814 853 1239 1397 1404 2948 3019 3043", "structure_Å": "C1 0.00 0.00 3.28; H2 0.67 0.51 2.57; H3 0.58 -0.22 4.19; H4 -0.83 0.68 3.53; Si5 -0.63 -1.58 2.55; F6 -2.03 -0.92 1.72; F7 -1.61 -2.43 3.51; F8 0.66 -2.61 2.68; Si(s) 0.15 -1.88 0.02; Mo(s) -2.28 -1.01 -0.52"}}, "notes": ["SiF3CH3* is taken as it lands from the gas, with no full bond from its Si to the slab. A form with one may be much lower, and may be the one in which it lands on another face.", "In RPBE the reactant lies above the free molecule at this structure, so that method's rates here mean little."], "run_times": ["a search for a fragment's poses with the learned potential PET-MAD (80 atoms): 849 s on 16 vCPUs (AMD EPYC).", "a search for a step's saddles with the learned potential PET-MAD (80 atoms): 1,194 s on 16 vCPUs (Intel Xeon).", "rev-vdW-DF2 search for a saddle and its ends in our DFT code, with the learned potential PET-MAD choosing the steps, 2 runs (80 atoms): 665 to 1,851 s each on 16 vCPUs (AMD EPYC).", "rev-vdW-DF2 relaxation of a slab in our DFT code (72 atoms): 31 s on 16 vCPUs (AMD EPYC).", "rev-vdW-DF2 single point on a slab in our DFT code, with a search for lower electronic states, 3 runs (72 to 80 atoms): 15 to 428 s each on 16 vCPUs (AMD EPYC).", "r²SCAN+rVV10 single point on a slab in our DFT code, with a search for lower electronic states, 2 runs (72 to 80 atoms): 108 to 254 s each on 16 vCPUs (AMD EPYC).", "optB88-vdW single point on a slab in our DFT code, with a search for lower electronic states, 2 runs (72 to 80 atoms): 43 to 78 s each on 16 vCPUs (AMD EPYC).", "RPBE single point on a slab in our DFT code, with a search for lower electronic states, 2 runs (72 to 80 atoms): 35 to 68 s each on 16 vCPUs (AMD EPYC).", "searches for saddles and their ends with a learned potential, and not DFT (80 atoms): 30 s on one shared H100.", "rev-vdW-DF2 force constants of an adsorbate by finite differences in our DFT code, 2 runs (80 atoms): 484 to 687 s each on 16 vCPUs (AMD EPYC)."]}